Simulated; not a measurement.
{"formula": "FrCo(SO4)2", "space_group": "P-1", "property": "electric field gradients and quadrupole couplings", "method": {"name": "r²SCAN+U (U = 2.3 eV on Co)", "program": "dft", "known_error": "In our tests on 74 crystals, none a known magnet or with a U, 83 quadrupole couplings lay typically 10% from the measured ones, but small ones can be far off, and in four salts with nearly degenerate d orbitals Fe's Mössbauer splittings were mostly 1.6 to 3 times too large."}, "notes": ["The gradients are for atoms at rest. Vzz is the tensor's principal value of largest size. A coupling is the size of eQVzz/h, for the isotope's tabulated quadrupole moment Q (Stone, IAEA, INDC(NDS)-0833, 2021). A site's number counts its element's sites in the structure's order.", "We haven't compared a gradient at Fr with measurement, so the known error doesn't cover it.", "The gradients are those of the magnetic state, whose order, uneven filling of the orbitals or slight distortion can give a site a gradient or an asymmetry that the structure's symmetry forbids. Where it makes a site's atoms differ, the largest is given. An NQR line leaves out the hyperfine field of that order, which would split it.", "The values leave out spin–orbit coupling.", "The remaining notes are on the crystal's structure and ground state.", "Nearly all the compounds of Fr from which the hull is built are copies of like elements' compounds, so a missing competing phase is likelier than usual.", "In our tests on oxides, the gap in r²SCAN with a U missed measured ones by 0.5 eV on average, and was about as often too wide as too narrow.", "r²SCAN+U can choose the wrong magnetic order, or give one to a crystal that really has none.", "With a U, an order of the d orbitals can distort a crystal far more than it really does."], "caution": "The crystal's structure or ground state is in some doubt; see the notes after the results.", "values": {"sites": {"Fr": {"Vzz_1e21_V_per_m2": 6.11, "asymmetry": 0.35}, "Co": {"Vzz_1e21_V_per_m2": 17.5, "asymmetry": 0.15, "Vzz_axis": "at 19° to its shortest bond (to O)", "isotope": "59Co", "quadrupole_coupling_size_MHz": 178, "highest_NQR_line_MHz": 38.0}, "S": {"Vzz_1e21_V_per_m2": -2.71, "asymmetry": 0.74, "isotope": "33S", "quadrupole_coupling_size_MHz": 4.54, "highest_NQR_line_MHz": 2.47}, "O1": {"Vzz_1e21_V_per_m2": 14.2, "asymmetry": 0.12, "isotope": "17O", "quadrupole_coupling_size_MHz": 8.76, "highest_NQR_line_MHz": 2.62}, "O2": {"Vzz_1e21_V_per_m2": 14.2, "asymmetry": 0.2, "isotope": "17O", "quadrupole_coupling_size_MHz": 8.79, "highest_NQR_line_MHz": 2.62}, "O3": {"Vzz_1e21_V_per_m2": 12.8, "asymmetry": 0.06, "isotope": "17O", "quadrupole_coupling_size_MHz": 7.91, "highest_NQR_line_MHz": 2.37}, "O4": {"Vzz_1e21_V_per_m2": 14.3, "asymmetry": 0.28, "isotope": "17O", "quadrupole_coupling_size_MHz": 8.88, "highest_NQR_line_MHz": 2.63}}}, "structure": {"cell": {"a": 4.838, "b": 4.863, "c": 9.103, "alpha": 89.06, "beta": 88.93, "gamma": 60.9}, "sites": [["Fr", "1a", 0, 0, 0], ["Co", "1b", 0, 0, 0.5], ["S", "2i", 0.3292, 0.3411, 0.3172], ["O", "2i", 0.0638, 0.6438, 0.3689], ["O", "2i", 0.2804, 0.076, 0.3746], ["O", "2i", 0.3313, 0.3339, 0.1574], ["O", "2i", 0.3661, 0.7029, 0.629]], "relaxed_in": "r²SCAN+U (U = 2.3 eV on Co)", "starting_structure": "a guess, made by putting other elements into another crystal's structure, with its cell estimated from like compounds, by learned potentials and a fit to DFT's volumes"}, "ground_state": {"method": "r²SCAN+U", "program": "dft", "energy_above_hull_meV_per_atom": 5, "magnetic_order": "antiferromagnetic", "kind_of_order_is_decided_in_this_method": false}, "notes_on_the_results": {"notes": ["By Löwdin's projections, Co's d orbitals hold 6.80 electrons, and dxy + dx²−y² − (dxz + dyz)/2 − dz² is +0.68, with z along the axis of Vzz. These counts move charge from anions to cations, so they compare only between sites with like neighbours, and to about 0.03 electron. A positive imbalance makes Vzz more positive, but uneven p orbitals, which aren't counted, often outweigh it.", "The remaining notes are on the crystal's structure and ground state.", "The crystal's relaxation began in space group P-3 with 12 atoms in the primitive cell, and didn't keep that symmetry.", "The electrons with a U may settle in several states, and this is the lowest that a search found in this cell."]}, "run_times": {"this_property": ["r²SCAN+U single point with electric field gradients (24 atoms, 96 k-points, spin-polarised): 87 s on 16 vCPUs (Intel Xeon).", "r²SCAN+U single point (24 atoms, 96 k-points, spin-polarised): 97 s on 16 vCPUs (Intel Xeon).", "Together these used 49 vCPU-minutes."]}}